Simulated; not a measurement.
{"formula": "Ba2AmWO6", "space_group": "C2/m", "property": "magnetic ground state among collinear orders", "method": {"name": "r²SCAN+U (U = 3 eV on W)", "program": "dft", "known_error": "On oxides and halides with a U in our tests, it told rightly whether a magnet has a net moment or is an antiferromagnet in 158 of 184, missed measured ordered moments by 0.3 μB on average, and gave an order to 10 of 11 that really have none."}, "notes": ["The moments are spins alone, and a site's is that within a sphere whose radius is about 0.4 of its atom's shortest bond. That holds only a third to three quarters of a 4d or 5d ion's spin.", "A label such as O3 counts that element's sites, in the structure's order.", "The values with spin–orbit coupling rest on a further run, with no atom moved and the spins started along c. All the others leave it out.", "The crystal's structure is within 0.1 Å of space group I4/m.", "Nearly all the compounds of Am from which the hull is built are copies of like elements' compounds, so a missing competing phase is likelier than usual.", "A partly filled 5f shell has several states in r²SCAN, and a calculation can end in one that is up to 0.1 eV per atom above the lowest, with another gap and another ranking of the magnetic orders. An order of the 5f electrons can distort a crystal far more here than it really does: in our tests it strained a cubic one by 3.5%. In our tests against measurement, r²SCAN bound trivalent americium too weakly, by about 0.8 eV for each Am atom, and tetravalent by 0.4. So it can make americium divalent where it really isn't.", "The moments on americium are the spins alone, without the orbital moment. In trivalent americium, the usual kind, the orbital moment cancels the spin, so americium may really have no moment.", "r²SCAN puts the filled 5f levels of americium too high and the empty ones too low, so the real gap may be much wider than r²SCAN's, as it was by 1.5 to 2 eV in our tests of three dioxides.", "The ground state's two gaps alone don't show whether spin–orbit coupling has inverted the bands.", "With spin–orbit coupling a gap in r²SCAN+U is usually too narrow, unless the bands are inverted, so it needn't be nearer the real one than the gap without.", "The magnetic orders were compared without spin–orbit coupling, which is strong on W, and can change which is lowest."], "caution": "Some of these results are doubtful; see the notes after them.", "values": {"magnetic_order": "antiferromagnetic", "kind_of_order_is_decided_in_this_method": true, "net_moment_μB_per_formula_unit": 0.0, "site_moments_μB": {"Am": [5.32, -5.32], "W": [0.43, -0.43], "O3": [0.04, -0.04]}, "with_spin_orbit": {"sizes_of_spin_moments_μB": {"Am": 5.11, "W": 0.43}}, "without_it_on_the_same_k_points": {"sizes_of_spin_moments_μB": {"Am": 5.32, "W": 0.43}}, "list_of_orders": [{"order": "parallel spins", "energy_meV_per_magnetic_atom": 0}, {"order": "spins opposed in half of the Am–W pairs at 4.25 Å, none at 4.31 Å, half of the Am–Am pairs at 6.01 Å and half at 6.05 Å", "energy_meV_per_magnetic_atom": 32}, {"order": "the ground state's order (spins opposed in half of the Am–W pairs at 4.25 Å, none at 4.31 Å, all of the Am–Am pairs at 6.01 Å and half at 6.05 Å)", "energy_meV_per_magnetic_atom": 32}]}, "structure": {"cell": {"a": 8.468, "b": 8.671, "c": 5.981, "beta": 134.94}, "sites": [["Ba", "4g", 0, 0.2523, 0], ["Am", "2c", 0, 0, 0.5], ["W", "2d", 0, 0.5, 0.5], ["O", "4h", 0, 0.2675, 0.5], ["O", "4i", 0.2378, 0, 0.053], ["O", "4i", 0.3057, 0, 0.5815]], "relaxed_in": "r²SCAN+U (U = 3 eV on W)", "starting_structure": "a calculated one, made by putting other elements into a structure from the Materials Project or the Crystallography Open Database, with its cell estimated from like compounds, by learned potentials and a fit to DFT's volumes"}, "ground_state": {"method": "r²SCAN+U", "program": "dft", "energy_above_hull_meV_per_atom": 20}, "notes_on_the_results": {"notes": ["By their coarse meshes of k-points, the list's energies can be several meV off.", "The crystal's relaxation began in space group I4/m with 10 atoms in the primitive cell, and didn't keep that symmetry.", "The lowest calculated mixture of competing phases rests on the fitted energy of W, with which that metal's compounds are usually off by 0.1 eV for each of its atoms, and seldom by over 0.3. Alloys and other metal-rich compounds of W are left out in r²SCAN+U, and one of them might lower the mixture.", "Spins are opposed in half of the Am–W pairs at 4.23 Å and in none at 4.34 Å. The pairs that O bridges at over 140° are Am–O–W at 4.23 Å (161 to 162°), half opposed; and Am–O–W at 4.34 Å (180°), all parallel.", "This is the lowest state found from eight collinear starts. The list's distances and energies, per Am or W atom, are from rougher runs with fewer k-points, on the structure relaxed from parallel spins. With the two compared states relaxed and with the full k-points, this state lies 18.9 meV per Am or W atom below parallel spins. The list leaves out further states, from +42 up.", "This order ends lower than in the list, after a relaxation that shifts atoms by up to 0.07 Å.", "The electrons with a U may settle in several states, and this is the lowest that a search found in this cell. The orbitals with a U have less symmetry than the starting structure, and the atoms were free to follow."]}}